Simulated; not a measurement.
{"formula": "Cr6GaAl", "space_group": "Pm-3", "property": "lattice thermal conductivity", "of": {"temperature_K": 600}, "method": {"name": "the phonons' Boltzmann equation with three-phonon, four-phonon and isotope scattering but none by electrons or spins, and wave-like tunnelling between branches, on forces from r²SCAN", "program": "The DFT code, phono3py 4.13 and FourPhonon 1.3, with our own scripts for the force constants", "known_error": "Our test against measurement left out runs that failed such a check."}, "notes": ["Ga and Al are ordered here on sites with like surroundings, over which a real sample may mix them at random. The conductivity is the ordered model's. Scattering by disorder is left out, so the disordered alloy's may be several times lower, above all where it mixes unlike masses.", "The supercells' electrons are smeared by 0.2 eV, which weakens any anomaly that comes from the Fermi surface.", "Wavevectors q are in the reciprocal axes of the conventional cell.", "The remaining notes are on the crystal's structure and ground state.", "r²SCAN puts the magnetic metals Cr, Fe and Co too low in energy beside many of their compounds, so one that has been made can seem unstable, most of all where that element is among its competing phases.", "r²SCAN can give a metal moments that are too large, or that the real one lacks, and can choose the wrong order.", "r²SCAN's large moments on Cr made several metals' volumes over 5% too large in our tests."], "caution": "Some of these results are doubtful; see the notes after them.", "structure": {"cell": {"a": 4.869}, "sites": [["Cr", "6f", 0.2503, 0, 0.5], ["Ga", "1a", 0, 0, 0], ["Al", "1b", 0.5, 0.5, 0.5]], "relaxed_in": "r²SCAN", "starting_structure": "a guess, made by putting other elements into another crystal's structure, and relaxing or resizing it with learned potentials"}, "values": {"conductivity_W_per_m_K": null}, "ground_state": {"method": "r²SCAN", "program": "dft", "energy_above_hull_meV_per_atom": 106, "magnetic_order": "antiferromagnetic"}, "notes_on_the_results": {"notes": ["The conductivity isn't settled, since the fitted force constants miss the harmonic forces by 21.0%, where the limit is 15%. That is a failure of the fit, which in a magnet or a metal can come of the electrons changing their state as the atoms move.", "The fitted force constants miss the cubic forces by 42.2%, where the limit is 25%. That is a failure of the fit, which in a magnet or a metal can come of the electrons changing their state as the atoms move. The solution itself came to 5.33 W/(m K), as a mean over directions. That and the figures below may be far off, and count as no values. The force constants were fitted to the forces in 78 randomly displaced supercells, without the long-range forces of Born charges, which need a gap.", "The forces are those of the antiferromagnetic state that was calculated, at 0 K. Its spins then have less symmetry than the crystal, so the fit averages the force constants over their domains, and misses the harmonic forces by 21.0%. Heat that the spins carry is left out, and so is their scattering of phonons. That scattering would lower the lattice's part, above all where the spins are disordered. In r²SCAN the crystal has no gap, or one of under 0.1 eV. Heat that electrons carry, which is most of a good metal's, is left out, and so is their scattering of phonons. In our test, InAs, InSb and black phosphorus, whose calculated gaps are under 0.1 eV, came within 13% of their measured conductivities. Cu, TiC and θ-TaN came within 15% of the lattice's part in published calculations that have that scattering, but W was 4 times as high. Al was about 2 to 3.5 times as high as published even without it. TiN, HfN, TaC and NbC, which were checked for their high values, were 4 to 9 times as high as published lattice parts.", "The heat capacity is 2.81 MJ/(m³ K). In displacements as large as classical thermal motion's, the cubic forces are 21% of the harmonic ones. The strongest bonds set that figure, which says little of a loosely held atom. Over all the modes, most of which carry little heat, the phonons' widths are on average 1.2% of their frequencies. Four-phonon collisions make 15% of the scattering of those that carry the heat.", "Half of the heat is carried by phonons below 101 cm⁻¹, and nine tenths below 186, in a spectrum that reaches 322 and whose widest gap runs from 258 to 305. Half is carried by free paths of over 12 nm, in modes that hold 3.3% of the heat capacity. Half is carried by phonons that are faster than 2.9 km/s, and half by those that live longer than 4.4 ps. These medians follow whichever modes still carry the heat, so more scattering can raise them.", "By frequency, in steps of 25 cm⁻¹ from zero, the shares of the heat are 3, 13, 11, 20, 19, 10, 10, 5 and 5%, with 3% above 225. By branch, counted from the lowest at each wavevector, the first 6 carry 21, 24, 27, 3, 5 and 3%, and the other 18 together 18%.", "These are the 8 modes with the largest shares of the heat on this mesh of 1,331 wavevectors, each with its number of equivalent wavevectors, its frequency, speed and lifetime, and their joint share: branch 3 at q = (1/11, 0, 0), ×6, 33 cm⁻¹, 5.3 km/s, 19 ps, 3.0%; branch 3 at q = (1/11, 1/11, 0), ×12, 45 cm⁻¹, 5.2 km/s, 10 ps, 2.8%; branch 3 at q = (2/11, 1/11, 1/11), ×24, 78 cm⁻¹, 4.9 km/s, 5.6 ps, 2.1%; branch 3 at q = (2/11, 2/11, 1/11), ×24, 94 cm⁻¹, 4.6 km/s, 6.3 ps, 1.9%; branch 2 at q = (1/11, 0, 0), ×6, 22 cm⁻¹, 3.4 km/s, 27 ps, 1.8%; branch 2 at q = (1/11, 1/11, 0), ×12, 32 cm⁻¹, 3.6 km/s, 13 ps, 1.7%; branch 1 at q = (1/11, 1/11, 0), ×12, 29 cm⁻¹, 3.3 km/s, 15 ps, 1.6%; branch 3 at q = (3/11, 1/11, 1/11), ×24, 105 cm⁻¹, 4.6 km/s, 5.2 ps, 1.6%. The modes nearest Γ also stand for the longer waves that the mesh misses, so their shares, and those of the lowest frequencies, depend on the mesh.", "It would be 22% higher without four-phonon scattering, 1% higher with one isotope of each element, and 1% higher by relaxation times. Tunnelling between modes gives 5% of it, or 0.26 W/(m K), which is left out of the shares of the heat above. Our own correction for the longest sound waves, which phono3py's mesh samples poorly, gives 6% of the conductivity. In grains of 100 nm, whose walls scatter every phonon, it is 4.55 W/(m K), or 85% as much. That includes 0.26 W/(m K) of tunnelling, which was calculated again with the walls' scattering added to the modes' widths. Of the heat in those grains, tunnelling aside, half is carried below 107 cm⁻¹ and nine tenths below 191, and the lowest three branches carry 68%. Tunnelling isn't calculated again for the mean values without four-phonon scattering and with one isotope of each element, but is held at 0.26 W/(m K).", "By the fitted force constants, the lowest optical mode at Γ is 139 cm⁻¹, with 56% of its kinetic energy on Cr and 36% on Ga; and the lowest mode of the waves that double the cell, at X, is 94 cm⁻¹, moving the atoms mostly across the wavevector, with 61% of its kinetic energy on Cr and 39% on Ga. A mode can be low because its atoms are heavy, so these shares needn't show which atom is held most loosely.", "A separate calculation of its harmonic spectrum, by frozen waves, found no imaginary mode at its own wavevectors.", "The remaining notes are on the crystal's structure and ground state.", "In its magnetic order, a distortion strains the crystal by up to 0.4% and shifts atoms by up to 0.09 Å, which is averaged out in the structure that is given."]}, "run_times": {"this_property": ["Drawing of randomly displaced supercells: 1 s on 4 vCPUs (Intel Xeon).", "r²SCAN single point, 82 runs (spin-polarised): from 19 s (24 atoms, 48 k-points) to 3.9 min (40 atoms, 80 k-points) on 16 vCPUs, summing to 99 min.", "phono3py and FourPhonon, phonon Boltzmann transport with three-phonon scattering and randomly sampled four-phonon processes, after a fit of force constants to given forces (8 atoms, 1,331 three-phonon q-points): 80 s on 16 vCPUs (Intel Xeon).", "Together these used 27 vCPU-hours."]}}